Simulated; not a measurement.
{"formula": "In3GaO6", "space_group": "Ia-3", "property": "point defect", "of": {"defect": "Ga vacancy"}, "method": {"name": "r²SCAN supercell at one k-point, searched from several starting structures in PBEsol, corrected for its size, and set against HSE06's band edges", "program": "VASP 6.6.1, with our DFT code for the band edges and the permittivity, our DFT code for the search for higher spins, and pydefect 0.10.1 for the correction", "known_error": "This sort of defect wasn't checked systematically, but donors' levels deeper than 0.1 eV were 0.4 eV from measured ones on average, and anion vacancies' 0.6 eV, and localised holes were up to 0.8 eV too deep; formation energies were 0.5 eV off for Schottky and Frenkel pairs, nearly all in halides, and a like calculation of neutral oxygen vacancies was 0.8 eV off."}, "notes": ["At a charge of −1 or above, the vacancy's holes can bond the anions around it in many ways. So further starting structures brought those anions together, or moved one towards the empty site. The most promising new structures, if any, were also relaxed in r²SCAN, and count where it finds them clearly lower. A still lower one isn't ruled out.", "O₂ is taken as no richer than at 1000 K and 1 bar, and all else is at 0 K.", "The remaining notes are on the crystal's structure and ground state.", "The gap of an oxide of Zn, Cd, In or tetravalent Sn in r²SCAN is often half the real one."], "caution": "Some of these results are doubtful; see the notes after them.", "structure": {"cell": {"a": 9.935}, "sites": [["In", "24d", 0.2864, 0, 0.25], ["Ga", "8a", 0, 0, 0], ["O", "48e", 0.0868, 0.1331, 0.6291]], "relaxed_in": "r²SCAN", "starting_structure": "an ordered model of a disordered alloy, made by putting other elements into a structure from the Materials Project or the Crystallography Open Database and relaxing it with the learned potential PET-OMat"}, "values": {"host_band_gap_eV": 2.75, "stable_charges": null, "transition_levels": [{"charges": "+2/+1", "above_valence_band_eV": 0.75, "below_conduction_band_eV": 1.99}, {"charges": "+1/0", "above_valence_band_eV": 1.35, "below_conduction_band_eV": 1.4}, {"charges": "0/-2", "above_valence_band_eV": null, "below_conduction_band_eV": null}, {"charges": "-2/-3", "above_valence_band_eV": 1.91, "below_conduction_band_eV": 0.84, "kind": "hole localised at the defect"}], "formation_energy_with_fermi_level_at_valence_band_top_eV": {"+2": null, "+1": null, "0": null, "-2": 8.87, "-3": 10.78}, "formation_energy_with_fermi_level_in_mid_gap_eV": null, "growth_for_these_energies": {"favours_the_defect": "most", "chemical_potentials_from_elements_at_0_K_eV": {"Ga": -3.58}, "in_equilibrium_with": ["the phases into which the crystal would decompose, in its place", "O₂ gas at 1000 K and 1 bar", "solid In₂O₃ from the Materials Project", "solid InGaO₃ from the Materials Project"]}, "opposite_growth": {"chemical_potentials_from_elements_at_0_K_eV": {"Ga": -0.63}, "in_equilibrium_with": ["the phases into which the crystal would decompose, in its place", "solid In₂O₃ from the Materials Project", "solid InGaO₃ from the Materials Project", "solid InO from Alexandria"], "adds_to_formation_energy_eV": 2.95}, "unpaired_electrons": {"+2": null, "+1": null, "0": null, "-2": 1, "-3": 0}}, "ground_state": {"method": "r²SCAN", "program": "our DFT code", "energy_above_hull_meV_per_atom": 39, "magnetic_order": "none"}, "notes_on_the_results": {"notes": ["Charges from +3 to −3 were calculated, in a supercell of 80 atoms whose images lie 9.9 Å apart. There, at one mean-value k-point, away from Γ, VASP relaxed 47 defect structures with PBEsol, and then, with r²SCAN, the best at each charge that the defect held. A relaxation stops, often at its first step in the second functional, once it is predicted to gain under 4 meV more in the first or 8 meV in the second, and that gain is counted. One that runs out of steps may have up to 50 meV left. The size correction (after Kumagai and Oba) uses a static permittivity of 11.2.", "Aligned by the mean electrostatic potential, HSE06's valence-band top lies 0.74 eV below r²SCAN's, and its conduction-band bottom 0.23 eV above r²SCAN's, whose gap is 1.78 eV with the supercell's settings. Unless it is said below, a deep level stays put while those edges move, so its depth changes by that edge's shift.", "The level (0/−2) isn't settled, since if the localised hole comes out too deep, it comes out too near the valence band. At the level (−2/−3) the hole is localised on a single O (one with 3 In neighbours). Its energy is taken from the orbital that it empties, in the distorted cell with that orbital filled, since r²SCAN would spread it out, and moves with the valence-band top from r²SCAN to HSE06.", "At a charge of −3, its 6 nearest O (at first 2.03 Å away) move about 0.45 Å outwards. At a charge of 0, with one unpaired electron and 90% of the atoms' spin on two O, one O atom nearby moves 1.3 Å, and then has 1 O at 1.35 Å. At a charge of +1, with two unpaired electrons and 89% of the atoms' spin on two O, one O atom nearby moves 1.1 Å towards the site, and then has 1 O at 1.23 Å, while 2 other O atoms move 0.7 to 1.0 Å. At a charge of +2, with one unpaired electron and 41% of the atoms' spin on one O, one O atom nearby moves 2.6 Å, into the empty site, and then has 2 O at 1.37 to 1.41 Å. At a charge of −2 the defect has the localised hole. 71% of its orbital is on one O, with 9% on another O nearby. The first O's 3 bonds to In, of 2.03 to 2.09 Å, lengthen by 0.10 Å.", "These energies put the crystal 39 meV per atom above its competing phases of other formulas, so it is taken as level with them, which narrows the chemical potentials' range or fixes them.", "Where a closed shell's last filled and first empty orbitals lay close in energy and were at least partly localised, our DFT code relaxed it in r²SCAN both without spin and as a triplet. For the charge of +3, where they lay 0.05 eV apart, the triplet lies 0.50 eV higher than the closed shell once the spread carriers have moved with the band edges (0.24 eV lower before). So the spin at +3 is unsure in r²SCAN. No state with opposed spins and no net moment was sought.", "For the charge of +3 the higher spin is passed over only for how its spread carriers are counted. With the true, wider gap the defect might hold them otherwise than in r²SCAN, and that spin might then be the lower. So the energy at a charge of +3 turns on that, and isn't settled. That leaves the list of stable charges unsettled.", "This method gives each carrier all of its band edge's move from r²SCAN to HSE06, or none of it, though a carrier may really take a part. Carriers that several atoms near the defect share are given none, which may leave the calculated state too low at a charge of +3, +2, +1 and −1. So the energy at a charge of +3 or −1 turns on that, and isn't settled.", "With the Fermi level at the valence-band top, In on Ga's site and a distant vacancy of In together seem to cost less, so there this vacancy may turn into such a pair. By this method a hole also traps itself in the perfect crystal, by 0.35 eV, so no more than the rest of its depth binds it to the defect.", "These numbers aren't settled, and are only for information. The charges that came out stable are +2, +1, 0, −2 and −3.", "The size correction reaches 2.3 eV, so the energy at a charge of −3 is less sure. Each charge's spin was chosen at a k-point that splits degenerate levels, and in PBEsol unless another came close there or a triplet was run as above, so a higher one may be the true one. Only the nearest neighbours are listed, so longer bonds may be left out. HSE06 often makes so wide a gap too narrow, by a few tenths of an eV or, in the widest, by over 2 eV, so levels may lie further from one edge or both than is given, and one just inside the true gap may be missed. The edges' error also passes into the formation energies of charged states, and of those with a shallow or localised carrier.", "Separate calculations, on this crystal or similar ones, suggest that, at a charge of +3, +2, +1, 0 or −1, the vacancy may have a lower structure than this search found. So the values that this is estimated to change most aren't given, and others may be off by some tenths of an eV. The other values and notes are for the structures that were found, which may persist behind a barrier that wasn't calculated.", "The remaining notes are on the crystal's structure and ground state.", "Another structure of this formula, one from Alexandria in space group R-3, lies 19 meV per atom below the crystal."]}, "run_times": {"this_property": ["Our DFT code, r²SCAN single point (40 atoms, 3×3×3 k-mesh): 15 s on 4 vCPUs (Intel Xeon Platinum 8259CL).", "Our DFT code, HSE06 single point with band energies (40 atoms, 3×3×3 k-mesh, bands at 2 k-points): 2.5 min on 16 vCPUs (AMD EPYC).", "Our DFT code, r²SCAN single point with band energies (40 atoms, 32 k-points, bands at 4 k-points): 28 s on 4 vCPUs (AMD EPYC).", "Our DFT code, r²SCAN DFPT Γ-point phonons, permittivity and Born charges with their ground state (40 atoms, 32 k-points, further k-points of its own for the field's response): 2.5 min on 16 vCPUs (AMD EPYC).", "pydefect, finite-size charge corrections, 59 runs: 2 to 5 s each on 4 vCPUs (AMD EPYC), summing to 2.4 min.", "Our DFT code, r²SCAN relaxation of a supercell's atoms, to compare its spins, 2 runs (79 atoms, 1 k-point): 3.3 min (3 steps) and 11 min (spin-polarised, 5 steps) on 4 vCPUs (Intel Xeon).", "Its runs, timed or not, include those on the perfect crystal, and any on an element, but not those behind its hull of competing phases."]}}